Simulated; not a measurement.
{"formula": "Bi3Ga5O12", "space_group": "Ia-3d", "property": "point defect", "of": {"defect": "O vacancy"}, "method": {"name": "DD-RSH-CAM supercell at one k-point, with the atoms held where r²SCAN left them after a search in PBEsol, and corrected for its size", "program": "VASP 6.6.1, with our DFT code for the band gap and the permittivities, and pydefect 0.10.1 for the correction", "known_error": "Seven anion vacancies' levels were 0.2 eV from measured ones on average."}, "notes": ["Charges from +2 to 0 were calculated, in a supercell of 80 atoms whose images lie 10.9 Å apart. There, at one mean-value k-point, away from Γ, VASP relaxed eight defect structures with PBEsol, and then, with r²SCAN, the best at each charge that the defect held. A relaxation stops, often at its first step in the second functional, once it is predicted to gain under 4 meV more in the first or 8 meV in the second, and that gain is counted. One that runs out of steps may have up to 50 meV left. The size correction (after Kumagai and Oba) uses a static permittivity of 54.", "Only the nearest neighbours are listed, so longer bonds may be left out.", "In our tests on nine oxides of Zn, Cd or main-group metals, DD-RSH-CAM's gap was always wider than the measured one, by 0.7 eV on average. So this gap may be too wide, and levels may lie nearer one edge or both than is given.", "The remaining notes are on the crystal's structure and ground state.", "With spin–orbit coupling a gap in r²SCAN is usually too narrow, so it needn't be nearer the real one than the gap without."], "caution": "Some of these results are doubtful; see the notes after them.", "values": {"host_band_gap_eV": 5.16, "stable_charges": [2, 0], "further_charges_may_be_stable": true, "transition_levels": [{"charges": "+2/0", "above_valence_band_eV": 2.98, "below_conduction_band_eV": 2.18}]}, "structure": {"cell": {"a": 12.534}, "sites": [["Bi", "24c", 0.125, 0, 0.25], ["Ga", "16a", 0, 0, 0], ["Ga", "24d", 0.375, 0, 0.25], ["O", "96h", 0.0311, 0.0514, 0.6478]], "relaxed_in": "r²SCAN", "starting_structure": "a calculated one from the Alexandria database"}, "ground_state": {"method": "r²SCAN", "program": "our DFT code", "energy_above_hull_meV_per_atom": 25, "magnetic_order": "none"}, "notes_on_the_results": {"notes": ["VASP then ran DD-RSH-CAM on three of the defect's structures and on the perfect cell, with the atoms held. Those are the states that were stable in r²SCAN or might become so, and the hybrid hasn't tested any other charge. The valence-band top is the perfect cell's highest level, moved by r²SCAN's step from its k-point to the true top, and the gap of 5.2 eV is DD-RSH-CAM's by our DFT code. These values leave out spin–orbit coupling, which narrows the ground state's gap by 0.59 eV. DD-RSH-CAM's share of exact exchange falls from 100% at short range to 20% at long range, which is the inverse of the crystal's electronic permittivity, and is half way between at 0.4 Å.", "As the Fermi level rises through the gap, the defect's charge goes from +2 to 0. (+2/0) lies 2.98 eV above the valence-band top and 2.18 eV below the conduction-band bottom. It takes more than one electron at once (negative U), and there the charge +1 lies 0.28 eV higher. No negative state was found to be stable in the gap.", "Counting from the valence-band top, the study from r²SCAN's energies, in HSE06's gap of 4.4 eV, has (+2/0) at 2.13 eV. That puts (+2/0) 2.28 eV below HSE06's conduction-band bottom.", "At a charge of +2, one Ga atom nearby moves 1.0 Å away from the site, and then has 4 O at 1.80 to 2.01 Å. At a charge of 0, its 2 nearest Ga (at first 1.86 to 2.00 Å away) move by up to 0.1 Å outwards and 0.3 Å inwards.", "No run was made at a negative charge, since the search stops where PBEsol shows no level of the defect's own for more electrons, so such a state isn't ruled out.", "The remaining notes are on the crystal's structure and ground state.", "The ground state's band edges weren't searched for again with spin–orbit coupling, so its gap with that may be too wide.", "Without spin–orbit coupling, a wide gap in r²SCAN of an oxide of Bi is typically within about 10% of the measured edge of absorption."]}, "run_times": {"this_property": ["Our DFT code, r²SCAN DFPT permittivity and Born charges with their ground state (80 atoms, 3×3×3 k-mesh, further k-points of its own for the field's response): 48 s on 16 vCPUs (AMD EPYC).", "Our DFT code, RPA@r²SCAN dielectric matrix at one q-point with its ground state (80 atoms, 1 k-point, 4,107 empty bands, 100 eV screening cutoff): 4.4 min on 16 vCPUs (AMD EPYC).", "Our DFT code, DD-RSH-CAM single point (80 atoms, 2×2×2 k-mesh): 4.7 min on 32 vCPUs (Intel Xeon).", "Our DFT code, DD-RSH-CAM's screened stand-in single point with band energies (80 atoms, 2×2×2 k-mesh, bands at 2 k-points): 10 min on 32 vCPUs (Intel Xeon).", "Our DFT code, r²SCAN single point (80 atoms, 3×3×3 k-mesh): 11 s on 16 vCPUs (AMD EPYC).", "Our DFT code, HSE06 single point with band energies (80 atoms, 2×2×2 k-mesh, bands at 2 k-points): 6.7 min on 32 vCPUs (Intel Xeon).", "Our DFT code, r²SCAN single point with band energies (80 atoms, 3×3×3 k-mesh, bands at 4 k-points): 14 s on 16 vCPUs (AMD EPYC).", "Our DFT code, r²SCAN DFPT Γ-point phonons, permittivity and Born charges with their ground state (80 atoms, 3×3×3 k-mesh, further k-points of its own for the field's response): 8.0 min on 16 vCPUs (AMD EPYC).", "pydefect, finite-size charge corrections, 8 runs: 2 to 3 s each on 4 vCPUs (AMD EPYC), summing to 18 s.", "Its runs, timed or not, include those on the perfect crystal, and the semilocal search for the defect's structures."]}}